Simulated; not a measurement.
{"formula": "RbCe2Cl6", "space_group": "C2/c", "property": "band gap", "method": {"name": "HSE06, without phonons or spin–orbit coupling", "program": "dft", "known_error": "We have no test on such magnets, and in our tests on 44 magnetic insulators of 3d metals HSE06 missed the measured gap by 0.7 eV on average."}, "notes": ["The least direct gap is taken within one spin.", "Coordinates of k are in the reciprocal axes of the conventional cell.", "The remaining notes are on the crystal's structure and ground state.", "r²SCAN+U can choose the wrong magnetic order, or give one to a crystal that really has none."], "caution": "Some of these results are doubtful; see the notes after them.", "structure": {"cell": {"a": 17.839, "b": 8.968, "c": 8, "beta": 103.08}, "sites": [["Rb", "4e", 0, 0.1773, 0.25], ["Ce", "8f", 0.2418, 0.0044, 0.871], ["Cl", "8f", 0.1216, 0.0009, 0.0603], ["Cl", "8f", 0.1754, 0.3143, 0.3397], ["Cl", "8f", 0.1764, 0.3174, 0.8353]], "relaxed_in": "r²SCAN+U (U = 1 eV on Ce)", "starting_structure": "a guess, made by putting other elements into another crystal's structure, and relaxing or resizing it with learned potentials"}, "values": {"band_gap_eV": 0.92, "gap_type": "between opposite spins", "valence_top_at": "zone-boundary point k = (1, 0, −0.5)", "conduction_bottom_at": "zone-boundary point k = (1, 0, 0)", "least_direct_gap_eV": 1.14, "least_direct_gap_at": "zone-boundary point k = (1, 0, −0.5)", "sizes_of_the_largest_moments_within_atomic_spheres_μB": {"Ce": 1.25}}, "ground_state": {"method": "r²SCAN+U", "program": "dft", "energy_above_hull_meV_per_atom": 0, "band_gap_eV": 0.25, "magnetic_order": "ferromagnetic", "kind_of_order_is_decided_in_this_method": false}, "notes_on_the_results": {"notes": ["The valence top is in the majority spin, and the conduction bottom in the other.", "HSE06's state is the lower of two that were found with the d or f orbitals filled differently, by 12 meV per atom.", "The remaining notes are on the crystal's structure and ground state.", "The lowest calculated mixture of competing phases rests on the fitted energy of Ce, with which that metal's compounds are usually off by 0.1 eV for each of its atoms, and seldom by over 0.3. Alloys and other metal-rich compounds of Ce are left out in r²SCAN+U, and one of them might lower the mixture.", "The magnetic order is undecided, since an order that lay near or below parallel spins in rougher runs has no final run on this structure.", "A distortion to a lower symmetry strains the crystal by up to 0.5% and shifts atoms by up to 0.06 Å, which is averaged out in the structure that is given."]}, "run_times": {"this_property": ["HSE06 single point with band energies, 3 runs (18 atoms, 12 k-points, spin-polarised): from 46 min (bands at 7 k-points) to 69 min (bands at 6 k-points) on 32 vCPUs (Intel Xeon), summing to 2.9 h.", "PBEsol+U single point, with its SCF unconverged (18 atoms, 8 k-points, spin-polarised): 9.4 min on 4 vCPUs (Intel Xeon).", "PBEsol+U single point, 2 runs (18 atoms, 8 k-points, spin-polarised): 1.7 to 14 min each on 4 vCPUs (Intel Xeon).", "PBEsol+U search for the lowest filling of the orbitals (18 atoms, 8 k-points, spin-polarised, light settings): 13 min on 4 vCPUs (Intel Xeon).", "HSE06 single point with band energies, with its SCF unconverged, 2 runs (18 atoms, 12 k-points, spin-polarised): 2.8 min (bands at 6 k-points) and 3.1 min (bands at 7 k-points) on 32 vCPUs (Intel Xeon).", "Together these used 97 vCPU-hours."]}}